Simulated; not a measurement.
{"formula": "Cu6ZnGa2", "space_group": "C2/m", "property": "plasma frequency and Fermi velocity", "method": {"name": "r²SCAN", "program": "The DFT code and BoltzTraP2 26.3.1", "known_error": "In our tests on 28 metals, its plasma frequencies missed the measured ones by 13% in the median and were mostly too high, most of all in the magnets Fe and FeSn, at 1.7 and 2.6 times the measured."}, "notes": ["BoltzTraP2 interpolated the bands from 12094 irreducible k-points. The sums over the Fermi surface are at 300 K, without spin–orbit coupling. The plasma frequency is Drude's, unscreened. All electrons are taken to have one mean free path λ, which isn't calculated. Correlations that make electrons heavier are left out."], "values": {"plasma_frequency_eV": 8.23, "rms_fermi_velocity_1e5_m_per_s": 11.6, "resistivity_times_mean_free_path_1e-16_ohm_m2": 8.63, "lowest_plasma_frequency_eV": 7.42, "highest_plasma_frequency_eV": 8.82, "resistivity_times_mean_free_path_along_best_axis_1e-16_ohm_m2": 7.62, "resistivity_times_mean_free_path_along_worst_axis_1e-16_ohm_m2": 10.4}, "structure": {"cell": {"a": 11.228, "b": 3.539, "c": 5.901, "beta": 108.75}, "sites": [["Cu", "4i", 0.2213, 0, 0.3353], ["Cu", "4i", 0.335, 0, -0.0021], ["Cu", "4i", 0.4466, 0, 0.667], ["Zn", "2a", 0, 0, 0], ["Ga", "4i", 0.1199, 0, 0.6705]], "relaxed_in": "r²SCAN", "starting_structure": "a calculated one from the Alexandria database"}, "ground_state": {"method": "r²SCAN", "program": "dft", "energy_above_hull_meV_per_atom": 24, "magnetic_order": "none"}, "notes_on_the_results": {"notes": ["The plasma frequency is 8.82 eV along b, 8.38 at 6° from [10−1] and 7.42 at 29° from the normal to the ab plane, with a root mean square of 8.23. On their own k-mesh, these sums have 0.24 states per eV and atom at the Fermi level.", "The resistivity times λ is 7.62 × 10⁻¹⁶ Ω m² along b, 8.32 at 10° from [10−1] and 10.4 at 26° from [101], with a harmonic mean of 8.63."]}, "run_times": {"this_property": ["r²SCAN single point with band energies, 23 runs (9 atoms, 432 k-points): from 8 s (bands at 216 k-points) to 56 s (bands at 1,099 k-points) on 16 vCPUs, summing to 8.9 min.", "BoltzTraP2, band interpolation and Boltzmann transport, 3 runs (9 atoms, 5 bands): from 9 s (216 irreducible k-points) to 16 s (1,513 irreducible k-points) on 4 vCPUs (AMD EPYC), summing to 36 s.", "BoltzTraP2, band interpolation and Boltzmann transport, 2 runs (9 atoms, 5 bands): 2.5 min (4,302 irreducible k-points) and 7.7 min (12,094 irreducible k-points) on 32 vCPUs.", "Together these used 7.9 vCPU-hours."]}}